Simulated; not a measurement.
{"series": "A molecule breaks one of a surface atom's bonds (the proton's relay: none; the surface: Si(100)-(2×1), with one F on each dimer atom; the site: 1; the bond: to *Si (a back bond); the atom's end groups: F; the atom's bonds to the solid: 3; the atom's replaced neighbours: 1 Ge)", "what_changes": "the etchant", "about": "These values are gathered from the members' own records, and the series may have further members that aren't given here. A pair of members is compared in the methods that have both. The methods disagree on it if two put it in opposite orders, each by more than any stated margin, and it's otherwise too close to tell if one is within that margin. Signs are counted likewise. A percentage is null where the mean size is within the margin. Agreement between methods doesn't show that they're right.", "quantities": [{"quantity": "the reaction energy, in eV", "methods_and_checks": [{"for": ["F₂"], "about": "Plane-wave PAW DFT on slabs in VASP 6.6.1, with no zero-point terms. A learned potential proposed the structures, r²SCAN+rVV10 converged them, and any other method is a single point on those. Where 17 saddles from the same search were set against experiments, mostly for small molecules on silicon and metals, r²SCAN+rVV10's energy from the gas was off by 0.38 eV on average (70% of their mean size), and too low in 16. Against seven measured activation energies of eliminations from silanes, halodisilanes and germanes in the gas, r²SCAN+rVV10 with zero-point terms was off by 0.18 eV on average (8%), and missed our mark on the changes between like reactions (0.28 eV off, or about 100% of their mean size). On those molecules ωB97M-V (7%) and CCSD(T) (5%) met our marks. The highest step of one atom's removal didn't predict the measured activation energies of eight whole etches of Si and SiO₂, and missed our mark. Three of those, all by halogens or their atoms, had a stage for which no path to a stable product was found, and the other five were off by 0.8 eV on average (about 80%). These checks, and any counts of repeated searches, are from calculations in our DFT code, another code. The quickest 26 of 28 steps that were searched afresh in both codes had the same sort of outcome, though in one a search found only a part of the path. Their r²SCAN+rVV10 barriers and other energies differed by a mean 0.018 eV (under 2%), and by at most 0.05 eV but for two reaction energies (0.13 and 0.28 eV), whose searches probably found different products. The other 2 weren't compared. RPBE has no dispersion term, so can put a state that dispersion binds, as it does a large adsorbed molecule, far too high. The methods' agreement is therefore also counted without it."}, {"for": ["HF"], "about": "Plane-wave PAW DFT on slabs in VASP 6.6.1, with no zero-point terms. A learned potential proposed the structures, r²SCAN+rVV10 converged them, and any other method is a single point on those. Where 17 saddles from the same search were set against experiments, mostly for small molecules on silicon and metals, r²SCAN+rVV10's energy from the gas was off by 0.38 eV on average (70% of their mean size), and too low in 16. Against seven measured activation energies of eliminations from silanes, halodisilanes and germanes in the gas, r²SCAN+rVV10 with zero-point terms was off by 0.18 eV on average (8%), and missed our mark on the changes between like reactions (0.28 eV off, or about 100% of their mean size). On those molecules ωB97M-V (7%) and CCSD(T) (5%) met our marks. The highest step of one atom's removal didn't predict the measured activation energies of eight whole etches of Si and SiO₂, and missed our mark. Three of those, all by halogens or their atoms, had a stage for which no path to a stable product was found, and the other five were off by 0.8 eV on average (about 80%). These checks, and any counts of repeated searches, are from calculations in our DFT code, another code. The quickest 26 of 28 steps that were searched afresh in both codes had the same sort of outcome, though in one a search found only a part of the path. Their r²SCAN+rVV10 barriers and other energies differed by a mean 0.018 eV (under 2%), and by at most 0.05 eV but for two reaction energies (0.13 and 0.28 eV), whose searches probably found different products. The other 2 weren't compared. RPBE has no dispersion term, so can put a state that dispersion binds, as it does a large adsorbed molecule, far too high. The methods' agreement is therefore also counted without it. A value “on a cluster” is a hybrid's on the slab, corrected to the named method on a cluster that is cut from it, and so isn't independent of that hybrid's."}], "members": [{"member": "F₂", "note": "Its own record lists a doubt. A search for the etchant's first reaction there has a record of its own.", "r²SCAN+rVV10": -7.25, "HSE06-D3(BJ)": -6.91, "rev-vdW-DF2": -6.82, "RPBE": -6.17}, {"member": "HF", "r²SCAN+rVV10": -0.85, "HSE06-D3(BJ)": -0.59, "rev-vdW-DF2": -0.7, "RPBE": -0.31, "ωB97M-V on a cluster": -0.8}], "agreement": {"margin": 0.03, "all methods but RPBE and ωB97M-V on a cluster": {"on_each_member's_sign": {"agree": 2, "disagree": 0}, "on_each_pair's_order": {"agree": 1, "disagree": 0}}, "all methods": {"on_each_member's_sign": {"agree": 2, "disagree": 0}, "on_each_pair's_order": {"agree": 1, "disagree": 0}}, "HSE06-D3(BJ) against r²SCAN+rVV10": {"on_each_member's_sign": {"agree": 2, "disagree": 0}, "on_each_pair's_order": {"agree": 1, "disagree": 0}, "mean_difference": 0.3, "mean_absolute_difference_as_percent_of_the_mean_size": 7.4, "mean_absolute_difference_in_changes_between_members_as_percent_of_their_mean_size": 1.2}, "rev-vdW-DF2 against r²SCAN+rVV10": {"on_each_member's_sign": {"agree": 2, "disagree": 0}, "on_each_pair's_order": {"agree": 1, "disagree": 0}, "mean_difference": 0.29, "mean_absolute_difference_as_percent_of_the_mean_size": 7.2, "mean_absolute_difference_in_changes_between_members_as_percent_of_their_mean_size": 4.4}, "RPBE against r²SCAN+rVV10": {"on_each_member's_sign": {"agree": 2, "disagree": 0}, "on_each_pair's_order": {"agree": 1, "disagree": 0}, "mean_difference": 0.81, "mean_absolute_difference_as_percent_of_the_mean_size": 20.0, "mean_absolute_difference_in_changes_between_members_as_percent_of_their_mean_size": 8.4}}}]}